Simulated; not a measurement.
{"material": "amorphous SiO₂/largely crystalline HfO₂ with an oxide layer of 75% W and 25% Nb", "family": "dipole layers between amorphous silica and largely crystalline hafnia", "design": {"dopant": "W", "codopant": "Nb", "share": 25}, "added_cations_1e14_per_cm2": {"Nb": 1.81, "W": 5.44}, "method": "Learned potentials made this structure. NEP89 quenched the two films, and PET-MAD relaxed them, and then, with every mass set to 25 u, melted the middle of the stack at 5000 K, held it at 3200 K for 4.5 ps, cooled it to 1400 K in 9 ps and then to 100 K, and relaxed it. r²SCAN at 500 eV (PAW, Γ point, dipole correction) then relaxed it for up to 12 steps, towards 0.12 eV/Å. Atoms tagged 0 stayed where the potentials put them, and those tagged 2 moved as one body. The undoped stacks' and crystalline oxides' values were calculated beforehand in the DFT code, with the same PAW files. A threshold shift is the vacuum step of a blank, which is the same stack with a layer of HfO₂, less this stack's.", "check_against_measurements": "This method missed its check: for six elements, differences between mean shifts were 0.32 V off, where 0.25 was allowed and predicting no change gives 0.44. That supports a large change's direction, and not its size. The other quantities are unchecked. No measured shift was compared for Nb. No measured shift was compared for W.", "limits": "There is no silicon channel, gate metal or fixed charge, and the layer was put at the interface by hand. The potentials have no explicit long-range electrostatics. PET-MAD's energies favour large dipoles more than r²SCAN's do, so it probably exaggerates differences between layers. The slab's free faces can set its gap. The melt's height is fixed by an assumed volume for each oxide, which the added thickness mostly repeats.", "note": "This is one small glass. Its step scatters from glass to glass by 0.6 to 1.2 V, depending on the layer, so only the mean of many is a prediction. A state's shares are as the DFT code divides it among the atoms, and another division would give other shares.", "zero_of_the_shifts": "The blank only adds HfO₂ to HfO₂, which should shift nothing, yet its vacuum step lies 0.26 ± 0.05 V from that of the stack with no layer, for an unknown cause. So the zero of these shifts is unsure by about that much, and those from the blank were mostly more negative than the measured ones. This layer's mean shift is negative from the blank and positive from the stack with no layer, so the calculation doesn't show which way it moves a threshold.", "threshold_shift_of_all_cells_V": {"mean": -0.154, "standard_error": 0.077, "cells": 127, "mean_from_the_stack_with_no_layer": 0.11}, "r2SCAN": {"vacuum_step_hafnia_less_silica_eV": -1.558, "slab_gap_eV": 2.6, "highest_filled_state_shares": {"O": 0.96, "Si": 0.0, "Hf": 0.04, "W": 0.0, "Nb": 0.0}, "lowest_empty_state_shares": {"O": 0.37, "Si": 0.0, "Hf": 0.03, "W": 0.52, "Nb": 0.08}, "threshold_shift_V": 0.038, "largest_force_left_eV_per_angstrom": 0.121, "dopants": {"Nb": {"effective_coordination_number": 4.37, "oxygen_bond_angstrom": 1.907, "share_of_its_oxygens_on_Si": 0.2, "share_of_its_oxygens_on_Hf": 0.3}, "W": {"effective_coordination_number": 4.19, "oxygen_bond_angstrom": 1.818, "share_of_its_oxygens_on_Si": 0.08, "share_of_its_oxygens_on_Hf": 0.38}}, "Si_O_Si_bridges": 46, "oxygens_on_one_Si": 4, "O_O_bonds": 0}, "structure_from_the_learned_potentials": {"cell_angstrom": [10.5, 10.5, 31.0], "elements": "O Si O Si O O O Si O O Si Si O O Si Si O Si O Si O O O O O O Si O O Si Si O Si O O O O O O O O O Si O Si Si Si Si O O O O O O O O Si Si O O O O Si Si O O Si O O O O Si O O Hf O Hf O O O O O O O Hf Hf O Hf O O O O O O O O O O O Hf O Hf O O O Hf Hf O Hf O Hf O O O O Hf O O O O O Hf Hf Hf O Hf O Hf O O O O O Hf Hf O Hf Hf Hf O Hf O Hf O O O O O O O O O W O O O O O O O O W W O W O O O O W O Nb W O Nb", "tags": "1001101011100111000101100011100111001000000110010111100010001011001111101211211111111112221221112222222121112221222121212221111122212112222111221111111111111111111111111111111", "positions_angstrom": [[5.135, 1.129, 12.05], [8.084, 5.656, 6.788], [2.458, 1.23, 7.984], [10.351, 1.19, 12.431], [3.997, 6.078, 10.103], [4.621, 7.228, 5.693], [2.454, 2.981, 10.058], [8.967, 0.831, 7.372], [3.853, 7.197, 12.429], [5.634, 8.078, 10.563], [3.032, 3.493, 11.475], [7.81, 8.662, 6.989], [7.625, 8.585, 8.622], [8.248, 6.702, 10.728], [2.999, 6.356, 11.364], [6.553, 9.137, 9.748], [8.011, 5.58, 8.416], [2.859, 3.557, 5.955], [8.404, 7.239, 6.461], [7.96, 6.608, 12.324], [5.014, 1.647, 7.43], [8.451, 8.081, 12.85], [9.801, 2.727, 12.381], [6.356, 9.006, 6.357], [0.539, 3.223, 8.152], [4.599, 8.04, 8.156], [5.803, 2.478, 11.399], [9.167, 4.328, 10.407], [6.37, 6.622, 12.635], [5.016, 5.669, 6.107], [3.93, 6.607, 8.582], [7.329, 9.872, 10.991], [1.22, 7.402, 9.384], [2.456, 4.939, 11.883], [9.648, 1.973, 6.423], [4.716, 5.544, 7.685], [0.523, 0.728, 10.994], [10.43, 6.488, 9.14], [6.643, 5.344, 6.023], [5.637, 10.237, 8.946], [2.336, 6.854, 8.34], [2.965, 3.714, 7.566], [6.07, 1.26, 8.577], [7.227, 3.038, 11.948], [5.336, 7.762, 12.138], [10.417, 3.417, 6.634], [4.815, 8.59, 6.627], [8.601, 9.404, 11.912], [9.85, 0.458, 8.666], [9.668, 9.084, 10.763], [5.876, 0.775, 14.391], [2.516, 2.496, 12.629], [1.73, 7.215, 10.906], [3.967, 4.629, 5.36], [7.546, 1.38, 7.93], [0.984, 8.976, 9.232], [4.882, 0.101, 13.285], [3.644, 0.997, 6.842], [3.87, 9.921, 6.412], [9.304, 4.615, 6.403], [4.645, 3.595, 11.542], [1.226, 3.705, 5.651], [9.03, 5.782, 9.652], [8.685, 3.8, 11.88], [8.76, 9.914, 6.584], [3.258, 1.998, 5.595], [0.032, 10.114, 9.873], [5.442, 9.151, 12.937], [6.003, 2.237, 9.828], [8.578, 5.17, 12.797], [6.653, 6.89, 20.219], [2.073, 2.758, 8.518], [5.754, 9.088, 15.727], [3.216, 9.173, 23.818], [4.966, 6.052, 19.199], [1.684, 4.084, 14.786], [1.464, 8.059, 24.104], [1.265, 7.847, 21.968], [0.452, 0.07, 21.268], [8.526, 5.255, 22.02], [1.609, 0.679, 18.471], [0.062, 3.867, 20.756], [4.906, 2.505, 22.095], [1.96, 5.455, 21.178], [3.547, 1.024, 21.576], [3.213, 7.096, 21.456], [1.473, 1.575, 15.987], [10.214, 0.146, 25.207], [8.463, 4.244, 25.633], [4.962, 4.243, 25.64], [10.342, 7.366, 17.16], [8.466, 1.438, 25.582], [1.466, 9.498, 25.63], [4.977, 8.121, 22.028], [5.171, 6.982, 17.39], [9.63, 1.705, 19.351], [10.213, 9.173, 23.817], [8.463, 9.495, 25.632], [4.963, 6.686, 25.583], [3.215, 5.393, 25.209], [10.211, 1.396, 23.622], [3.216, 0.142, 25.209], [1.461, 6.687, 25.576], [9.132, 9.038, 19.213], [1.46, 1.439, 25.579], [10.196, 8.843, 21.012], [10.377, 5.665, 21.605], [6.923, 0.676, 16.918], [6.714, 0.144, 25.209], [3.216, 3.924, 23.818], [8.462, 2.808, 24.107], [8.429, 8.284, 21.968], [6.71, 3.924, 23.819], [3.216, 1.396, 23.627], [4.964, 9.494, 25.636], [6.646, 5.491, 21.703], [6.708, 6.647, 23.627], [4.008, 2.547, 14.974], [6.711, 9.175, 23.817], [1.736, 2.386, 21.814], [10.214, 6.646, 23.622], [8.462, 8.059, 24.106], [6.712, 5.392, 25.211], [8.143, 0.354, 18.737], [1.15, 8.567, 19.257], [5.147, 3.001, 18.989], [3.598, 7.406, 19.527], [6.629, 8.982, 21.073], [1.467, 4.245, 25.632], [3.215, 6.647, 23.625], [4.967, 1.437, 25.585], [5.427, 0.136, 21.462], [8.465, 6.684, 25.577], [10.194, 1.889, 21.32], [2.1, 3.724, 20.139], [10.215, 3.922, 23.817], [4.964, 8.056, 24.108], [1.466, 2.808, 24.105], [10.215, 5.393, 25.206], [6.539, 9.426, 19.049], [6.726, 1.792, 21.405], [6.359, 3.878, 20.529], [4.963, 2.806, 24.109], [6.712, 1.398, 23.625], [3.542, 2.177, 19.937], [2.053, 9.368, 16.661], [0.849, 1.072, 13.736], [3.726, 4.509, 18.977], [0.881, 8.745, 14.165], [9.261, 3.206, 16.902], [6.666, 1.702, 19.322], [6.212, 4.466, 17.877], [2.288, 2.535, 14.501], [3.393, 10.474, 13.961], [3.063, 9.967, 20.362], [9.926, 6.823, 20.062], [7.967, 5.541, 15.702], [4.221, 9.507, 17.929], [6.831, 3.128, 15.729], [9.563, 0.462, 17.226], [1.168, 3.299, 18.441], [5.831, 1.705, 15.956], [2.422, 9.616, 18.66], [7.993, 0.158, 20.91], [9.125, 7.322, 18.32], [4.592, 5.642, 21.277], [8.623, 5.469, 18.317], [9.096, 0.194, 12.756], [8.456, 2.574, 22.056], [5.778, 8.658, 17.373], [7.665, 7.9, 17.386], [0.189, 1.926, 17.565], [7.884, 4.436, 16.976], [4.658, 1.983, 17.301], [1.734, 9.996, 14.934]]}, "structure_after_r2SCAN": {"cell_angstrom": [10.5, 10.5, 31.0], "elements": "O Si O Si O O O Si O O Si Si O O Si Si O Si O Si O O O O O O Si O O Si Si O Si O O O O O O O O O Si O Si Si Si Si O O O O O O O O Si Si O O O O Si Si O O Si O O O O Si O O Hf O Hf O O O O O O O Hf Hf O Hf O O O O O O O O O O O Hf O Hf O O O Hf Hf O Hf O Hf O O O O Hf O O O O O Hf Hf Hf O Hf O Hf O O O O O Hf Hf O Hf Hf Hf O Hf O Hf O O O O O O O O O W O O O O O O O O W W O W O O O O W O Nb W O Nb", "tags": "1001101011100111000101100011100111001000000110010111100010001011001111101211211111111112221221112222222121112221222121212221111122212112222111221111111111111111111111111111111", "positions_angstrom": [[5.233, 1.2, 12.083], [8.084, 5.656, 6.788], [2.458, 1.23, 7.984], [10.401, 1.214, 12.444], [4.014, 6.095, 10.103], [4.621, 7.228, 5.693], [2.474, 2.989, 10.054], [8.967, 0.831, 7.372], [3.881, 7.222, 12.426], [5.657, 8.099, 10.574], [3.088, 3.518, 11.452], [7.81, 8.662, 6.989], [7.625, 8.585, 8.622], [8.249, 6.713, 10.728], [3.022, 6.377, 11.368], [6.572, 9.154, 9.754], [8.011, 5.58, 8.416], [2.859, 3.557, 5.955], [8.404, 7.239, 6.461], [7.991, 6.636, 12.332], [5.014, 1.647, 7.43], [8.497, 8.108, 12.849], [9.852, 2.753, 12.385], [6.356, 9.006, 6.357], [0.539, 3.223, 8.152], [4.599, 8.04, 8.156], [5.862, 2.531, 11.382], [9.211, 4.348, 10.404], [6.404, 6.674, 12.659], [5.016, 5.669, 6.107], [3.93, 6.607, 8.582], [7.359, 9.895, 10.99], [1.222, 7.403, 9.386], [2.494, 4.95, 11.879], [9.648, 1.973, 6.423], [4.716, 5.544, 7.685], [0.55, 0.743, 10.994], [10.43, 6.488, 9.14], [6.643, 5.344, 6.023], [5.637, 10.237, 8.946], [2.336, 6.854, 8.34], [2.965, 3.714, 7.566], [6.07, 1.26, 8.577], [7.281, 3.086, 11.932], [5.362, 7.804, 12.152], [10.417, 3.417, 6.634], [4.815, 8.59, 6.627], [8.63, 9.435, 11.917], [9.85, 0.458, 8.666], [9.692, 9.104, 10.77], [6.04, 0.849, 14.414], [2.645, 2.494, 12.617], [1.742, 7.22, 10.907], [3.967, 4.629, 5.36], [7.546, 1.38, 7.93], [0.984, 8.976, 9.232], [5.009, 0.187, 13.325], [3.644, 0.997, 6.842], [3.87, 9.921, 6.412], [9.304, 4.615, 6.403], [4.7, 3.649, 11.49], [1.226, 3.705, 5.651], [9.03, 5.794, 9.651], [8.742, 3.832, 11.881], [8.76, 9.914, 6.584], [3.258, 1.998, 5.595], [0.048, 10.128, 9.872], [5.447, 9.211, 12.926], [6.035, 2.246, 9.818], [8.627, 5.202, 12.794], [6.994, 7.163, 20.29], [2.073, 2.758, 8.518], [6.008, 9.075, 15.549], [3.526, 9.518, 23.82], [5.325, 6.379, 19.235], [1.963, 4.179, 14.708], [1.773, 8.404, 24.105], [1.586, 8.187, 21.97], [0.802, 0.412, 21.273], [8.847, 5.557, 22.102], [1.837, 0.921, 18.427], [0.34, 4.198, 20.723], [5.204, 2.844, 22.083], [2.249, 5.772, 21.185], [3.851, 1.362, 21.571], [3.52, 7.391, 21.462], [1.667, 1.747, 15.967], [10.524, 0.491, 25.208], [8.773, 4.589, 25.634], [5.272, 4.588, 25.642], [10.712, 7.651, 17.172], [8.775, 1.783, 25.583], [1.776, 9.843, 25.632], [5.257, 8.457, 22.04], [5.69, 7.294, 17.481], [9.925, 1.965, 19.357], [10.523, 9.519, 23.819], [8.772, 9.841, 25.634], [5.273, 7.031, 25.584], [3.525, 5.738, 25.21], [10.521, 1.741, 23.623], [3.526, 0.488, 25.211], [1.77, 7.033, 25.577], [9.532, 9.399, 19.203], [1.77, 1.784, 25.58], [10.532, 9.187, 21.014], [10.662, 5.989, 21.59], [6.922, 0.626, 16.941], [7.024, 0.489, 25.21], [3.526, 4.269, 23.819], [8.772, 3.153, 24.108], [8.766, 8.627, 21.974], [7.02, 4.27, 23.821], [3.525, 1.742, 23.628], [5.274, 9.84, 25.637], [6.968, 5.763, 21.745], [7.018, 6.992, 23.628], [4.249, 2.638, 14.963], [7.021, 9.52, 23.818], [2.035, 2.749, 21.819], [10.523, 6.991, 23.624], [8.772, 8.404, 24.108], [7.022, 5.738, 25.212], [8.357, 0.603, 18.74], [1.53, 8.837, 19.302], [5.426, 3.303, 18.992], [3.962, 7.718, 19.544], [6.922, 9.292, 21.106], [1.776, 4.591, 25.634], [3.525, 6.992, 23.626], [5.277, 1.782, 25.586], [5.726, 0.474, 21.484], [8.775, 7.03, 25.578], [10.503, 2.224, 21.322], [2.395, 4.057, 20.112], [10.525, 4.267, 23.819], [5.274, 8.402, 24.109], [1.775, 3.153, 24.107], [10.524, 5.739, 25.207], [6.843, 9.659, 19.123], [7.034, 2.111, 21.401], [6.682, 4.18, 20.521], [5.273, 3.152, 24.111], [7.022, 1.744, 23.626], [3.806, 2.503, 19.932], [2.272, 9.563, 16.663], [0.92, 1.106, 13.738], [4.047, 4.846, 19.026], [1.143, 8.746, 14.181], [9.581, 3.581, 16.925], [6.947, 1.996, 19.292], [6.481, 4.691, 17.837], [2.502, 2.599, 14.492], [3.522, 10.649, 14.018], [3.448, 10.345, 20.248], [10.198, 7.138, 20.041], [8.113, 5.704, 15.573], [4.535, 9.765, 17.788], [7.156, 3.15, 15.827], [9.668, 0.857, 17.168], [1.455, 3.574, 18.422], [5.988, 1.852, 15.956], [2.738, 9.898, 18.61], [8.283, 0.477, 20.913], [9.455, 7.688, 18.288], [4.915, 5.96, 21.326], [8.808, 5.891, 18.199], [9.144, 0.218, 12.764], [8.762, 2.89, 22.058], [6.14, 9.005, 17.242], [8.085, 8.402, 17.296], [0.427, 2.193, 17.61], [8.136, 4.712, 16.94], [4.894, 2.29, 17.316], [1.851, 10.094, 14.92]]}, "run_times": ["melt and quench of 2 cells with the learned potential PET-MAD, 64 runs (175 atoms): 2,221 to 6,387 s each on 4 vCPUs (AMD EPYC, Intel Xeon).", "r²SCAN relaxation, 128 runs (175 atoms): 112 to 1,471 s each on 16 vCPUs (AMD EPYC, Intel Xeon).", "HSE06 single point, 4 runs (175 atoms): 628 to 1,194 s each on 16 vCPUs (AMD EPYC, Intel Xeon)."]}